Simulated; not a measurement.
{"formula": "BiScTe3", "space_group": "R3m", "property": "point defect", "of": {"defect": "Bi vacancy"}, "method": {"name": "HSE06 supercell at one k-point, with the atoms held where r²SCAN+rVV10 left them after a search in PBEsol, and corrected for its size", "program": "VASP 6.6.1, with our DFT code for the band gap and the permittivities, and pydefect 0.10.1 for the correction", "known_error": "This sort of defect wasn't checked systematically, but donors' levels deeper than 0.1 eV were 0.3 eV from measured ones on average, and anion vacancies' 0.5 eV."}, "notes": ["Charges from +1 to −3 were calculated, in a supercell of 50 atoms whose images lie 11.2 Å apart. There, at one mean-value k-point, away from Γ, VASP relaxed 23 defect structures with PBEsol, and then, with r²SCAN+rVV10, the best at each charge that the defect held. A relaxation stops, often at its first step in the second functional, once it is predicted to gain under 4 meV more in the first or 8 meV in the second, and that gain is counted. One that runs out of steps may have up to 50 meV left. The size correction (after Kumagai and Oba) uses a static permittivity of 17 to 43 by axis.", "At a charge of −1 or above, the vacancy's holes can bond the anions around it in many ways. So further starting structures brought those anions together, or moved one towards the empty site. The most promising new structures, if any, were also relaxed in r²SCAN+rVV10, and count where it finds them clearly lower. A still lower one isn't ruled out.", "A shallow level's depth isn't the hybrid's own, since the model takes its mass and permittivity from the study in r²SCAN.", "The remaining notes are on the crystal's structure and ground state.", "Without spin–orbit coupling, the gap in r²SCAN+rVV10 of a compound of Pb, Bi or Po can be far wider than the real one, as it is in PbTe and Bi₂Te₃.", "With spin–orbit coupling a gap in r²SCAN+rVV10 is usually too narrow, so it needn't be nearer the real one than the gap without."], "caution": "Some of these results are doubtful; see the notes after them.", "values": {"host_band_gap_eV": 1.29, "stable_charges": [0, -1, -2, -3], "transition_levels": [{"charges": "0/-1", "above_valence_band_eV": 0.0, "below_conduction_band_eV": 1.29, "kind": "shallow acceptor"}, {"charges": "-1/-2", "above_valence_band_eV": 0.03, "below_conduction_band_eV": 1.26, "kind": "shallow acceptor"}, {"charges": "-2/-3", "above_valence_band_eV": 0.07, "below_conduction_band_eV": 1.22, "kind": "shallow acceptor"}]}, "structure": {"cell": {"a": 4.248, "c": 30.965}, "sites": [["Bi", "3a", 0, 0, 0], ["Sc", "3a", 0, 0, 0.2038], ["Te", "3a", 0, 0, 0.3895], ["Te", "3a", 0, 0, 0.5946], ["Te", "3a", 0, 0, 0.8221]], "relaxed_in": "r²SCAN+rVV10", "starting_structure": "a calculated one, made by putting other elements into a structure from the Materials Project or the Crystallography Open Database and relaxing it with the learned potential PET-OMat"}, "ground_state": {"method": "r²SCAN+rVV10", "program": "our DFT code", "energy_above_hull_meV_per_atom": 23, "magnetic_order": "none"}, "notes_on_the_results": {"notes": ["VASP then ran HSE06 on three of the defect's structures and on the perfect cell, with the atoms held. Those are the states that were stable in r²SCAN or might become so, and the hybrid hasn't tested any other charge. The valence-band top is the perfect cell's highest level, moved by r²SCAN's step from its k-point to the true top, and the gap of 1.3 eV is HSE06's by our DFT code. Spin–orbit coupling is left out, and may narrow that gap by up to about 1 eV.", "As the Fermi level rises through the gap, the defect's charge goes from 0 to −1, then −2, then −3. (0/−1) is shallow: no deeper state of its hole was found, and a hydrogen-like model with a calculated band mass of 0.59 free-electron masses binds it by under 0.01 eV. (−1/−2) is shallow: no deeper state of its hole was found, and a hydrogen-like model with a calculated band mass of 0.59 free-electron masses binds it by roughly 0.032 eV. (−2/−3) is shallow: no deeper state of its hole was found, and a hydrogen-like model with a calculated band mass of 0.59 free-electron masses binds it by roughly 0.071 eV. No positive state was found to be stable in the gap (though +1 misses by only 0.01 eV).", "Counting from the valence-band top, the study from r²SCAN+rVV10's energies, in the same gap, has (0/−1) shallow, under 0.01 eV from the valence-band top by a hydrogen-like model; (−1/−2) shallow, about 0.032 eV from the valence-band top by a hydrogen-like model; (−2/−3) shallow, about 0.071 eV from the valence-band top by a hydrogen-like model.", "At a charge of −3, its 6 nearest Te (at first 3.01 to 3.32 Å away) move by up to 0.2 Å inwards.", "In HSE06 some of the charge is in a band at a charge of −2, so that state is left out.", "These further numbers aren't settled. A state at a charge of −2 isn't counted, since some of the charge is in a band. If it is counted, then by HSE06's own states, at +1, −2 and −3, (−2/−3) lies 0.11 eV inside the valence band. The energy of so spread a hole depends on the cell. At its one k-point, the perfect crystal's highest filled level lies 0.41 eV below the valence-band top, and the hole gains up to 0.08 eV by exchange with itself."]}, "run_times": {"this_property": ["Our DFT code, r²SCAN single point, 2 runs (5 atoms): 5 s (64 k-points) and 17 s (338 k-points) on 4 vCPUs (Intel Xeon).", "Our DFT code, r²SCAN single point with band energies, 5 runs (5 atoms): from 4 s (121 k-points, bands at 4 k-points) to 8 s (64 k-points, bands at 49 k-points) on 4 vCPUs, summing to 30 s.", "Our DFT code, HSE06 single point with band energies (5 atoms, 100 k-points, bands at 3 k-points): 93 s on 16 vCPUs (AMD EPYC).", "Our DFT code, r²SCAN DFPT Γ-point phonons, permittivity and Born charges with their ground state (5 atoms, 169 k-points, further k-points of its own for the field's response): 38 s on 16 vCPUs (AMD EPYC).", "pydefect, finite-size charge corrections, 30 runs: 2 to 3 s each on 4 vCPUs, summing to 75 s.", "Its runs, timed or not, include those on the perfect crystal, and the semilocal search for the defect's structures."]}}